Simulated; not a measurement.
{"material": "amorphous Si₈₈Al₁₂ oxynitride with 37% N", "nominal_atomic_percent": {"Al": 4.55, "N": 22.97, "O": 39.11, "Si": 33.37}, "how_its_cells_were_made": "The learned potential PET-MAD-S 1.6 cooled 6 melts of about 100 atoms (starting temperature 4100 to 4500 K) at 90 to 99 K/ps, with its pressure corrected to DFT's, to 45% of their starting temperature, and then to 300 K in a few ps. VASP, in r²SCAN+rVV10 without spin, then relaxed each glass's atoms and volume at 0 K. Springs kept the hot anions from pairing. So fast a quench leaves more disorder than a real glass has, and the composition may really crystallise or unmix.", "cell": "Number 2 of 6. One cell's values scatter about the glass's.", "atoms_in_the_cell": {"Al": 4, "N": 22, "O": 39, "Si": 33}, "structure": {"method": "A learned potential's quench, last relaxed in r²SCAN+rVV10 by our DFT code.", "cubic_cell_side_angstrom": 10.722, "positions_angstrom": {"Al": [[6.74, 4.14, 9.29], [2.36, 3.25, 2.36], [9.19, 4.87, 0.47], [5.86, 0.11, 3.39]], "N": [[4.33, 0.87, 4.29], [8.19, 3.59, 5.59], [9.33, 5.88, 1.9], [8.12, 5.31, 9.78], [0.36, 9.6, 4.87], [9.18, 5.98, 7.3], [3.4, 2.7, 10.31], [9.36, 1.06, 4.25], [5.44, 4.62, 10.49], [4.23, 5.77, 3.92], [0.22, 4.72, 10.48], [9.71, 3.37, 8.02], [2.95, 1.54, 1.96], [1.09, 5.38, 7.95], [9.8, 0.67, 1.42], [2.92, 9.4, 6.53], [4.19, 9.52, 8.6], [0.5, 7.76, 6.41], [5.34, 0.86, 6.9], [5.11, 3.47, 5.52], [8.2, 1.24, 6.96], [1.54, 5.79, 2.37]], "O": [[3.72, 4.29, 1.52], [10.16, 7.4, 8.99], [1.53, 1.14, 4.35], [1.78, 8.25, 8.8], [8.51, 8.18, 5.3], [3.63, 7.56, 2.19], [6.91, 10.46, 8.74], [3.0, 1.23, 7.86], [9.71, 0.95, 9.27], [5.91, 8.84, 10.51], [2.34, 7.57, 4.49], [6.65, 2.42, 8.88], [2.57, 9.85, 3.03], [10.48, 7.01, 4.09], [6.72, 1.6, 4.73], [6.51, 9.66, 4.53], [7.61, 7.9, 8.75], [5.02, 9.89, 2.19], [0.6, 3.02, 2.13], [3.28, 9.26, 0.4], [4.79, 0.56, 10.55], [0.28, 9.75, 10.31], [7.26, 0.66, 2.45], [8.7, 9.28, 3.02], [5.47, 2.46, 1.46], [0.04, 1.13, 6.59], [8.47, 9.62, 10.59], [6.7, 7.39, 3.27], [2.8, 3.48, 4.0], [8.88, 3.17, 0.93], [6.28, 4.87, 2.51], [6.97, 4.59, 7.45], [6.56, 5.68, 5.09], [1.26, 2.78, 8.74], [2.71, 5.62, 10.4], [3.53, 6.81, 7.72], [2.83, 4.95, 6.02], [0.93, 7.36, 0.42], [3.47, 4.14, 8.39]], "Si": [[5.42, 4.08, 1.41], [9.7, 10.66, 10.56], [3.14, 8.38, 7.94], [2.74, 5.39, 7.54], [3.78, 4.38, 4.85], [3.62, 9.16, 2.0], [0.16, 0.56, 5.02], [10.11, 8.19, 5.14], [9.68, 1.62, 7.76], [0.63, 8.26, 9.87], [10.05, 2.34, 1.55], [7.22, 9.19, 9.65], [6.59, 4.27, 5.82], [2.89, 6.64, 3.27], [8.54, 6.59, 8.82], [6.75, 1.12, 7.92], [8.7, 4.35, 7.08], [10.6, 6.15, 2.78], [4.15, 1.69, 0.79], [4.56, 9.72, 10.25], [8.73, 0.18, 2.78], [3.77, 4.38, 10.43], [0.03, 6.62, 7.5], [3.93, 10.68, 7.35], [2.84, 2.54, 8.76], [7.55, 8.59, 4.02], [0.34, 4.11, 8.89], [1.32, 5.79, 0.54], [8.21, 1.84, 5.33], [5.21, 1.72, 5.4], [1.73, 8.7, 5.51], [5.92, 6.03, 3.62], [2.86, 0.71, 3.45]]}}, "density": {"method": "The volume that VASP's r²SCAN+rVV10 gave after the learned potential's quench.", "known_error": "It was 4% from the measured density (root mean square) in 45 oxide glasses and dense films.", "g_per_cm3": 2.65}, "thermal_conductivity": {"method": "Calculated by the harmonic theory of Allen and Feldman, in r²SCAN+rVV10 without spin, by our plane-wave PAW DFT code. That relaxed the cell's atoms again at its volume, to 0.003 eV/Å, and found its force constants by perturbation theory, at 500 eV and Γ. They were interpolated to 4×4×4 wavevectors, with the long-ranged forces of the Born charges. A mode's diffusivity sums its couplings to the others by the heat flux, and we gave that sum's delta function a Gaussian's standard deviation of 1.7 meV, which is four spacings of the lower half of the modes. The modes have Bose–Einstein statistics, and the structure is frozen at every temperature. Anharmonicity, the long free paths of sound waves, any electrons' heat and a film's interfaces are left out.", "known_error": "It usually reads low, and it failed its check on films. For about 55 bulk oxide glasses at room temperature, it gave a median 0.8 of the measured value, and 0.65 to 1.1 for eight in ten. About a quarter of those were measured as diffusivities, which we multiplied by our own heat capacities. For 19 oxide and nitride films the median was 0.8 too, but that range was 0.5 to 1.6, and it predicted the changes between one laboratory's films no better than assuming none. In–Zn and In–Ga–Zn oxides read 0.45 to 0.75, and no oxide of Hf or Zr could be checked. Other temperatures are nearly unchecked, and the cold values can be much lower still, as Si₃N₄'s was at 100 K.", "at_300_k_w_per_m_k": 1.05, "along_x_y_and_z_at_300_k_w_per_m_k": [1.02, 1.13, 1.0], "by_temperature_w_per_m_k": {"100 K": 0.443, "150 K": 0.668, "200 K": 0.834, "250 K": 0.957, "300 K": 1.05, "400 K": 1.18, "500 K": 1.26, "600 K": 1.31}}, "dielectric_response": {"method": "Perturbation theory in r²SCAN+rVV10 by our DFT code, on a shifted 2×2×2 mesh, with the ions' part from the harmonic modes at Γ. One soft mode can dominate that part in a cell.", "known_error": "These weren't themselves checked against measurements. In 356 oxide cells both constants were a median 2% above those of a method in VASP, whose static constant erred by about 25% against measured oxides. That one was 1.6 to 1.8 times too high for five of nine films with much La or Zr, and only 0.4 to 0.6 of the four highest measured constants, those of Nb₂O₅, SrTa₂O₆, LaLuO₃ and a bismuth borate.", "electronic_dielectric_constant": 2.87, "static_dielectric_constant": 6.02, "mean_born_charges_e": {"Al": 2.74, "N": -2.11, "O": -1.8, "Si": 3.2}}, "run_times": ["r²SCAN+rVV10 relaxation, perturbation theory with a field and Allen–Feldman sums in our DFT code (98 atoms): 350 s on 16 vCPUs (AMD EPYC)."]}